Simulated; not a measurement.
{"formula": "Sr2Ir3InGa4", "space_group": "P-4m2", "property": "optical response and colour of a metal", "method": {"name": "r²SCAN", "program": "dft", "known_error": "In our tests on 21 metals, its reflectance near 633 nm missed the measured one by 4 percentage points in the median, but by 19 to 28 in copper, TiN and AuAl₂, and in an earlier test by 38 in VN."}, "notes": ["The spectrum is that of independent particles, without local fields or spin–orbit coupling. The free electrons' damping isn't calculated, but taken as 0.1 eV. The transitions between bands are smeared by 0.1 eV, and their lifetimes, which would smooth peaks and dips, are left out.", "A reflectance is a flat surface's at normal incidence, and the colour is that of its mirror reflection in daylight. They and ε are means over polarisations. The film is free-standing and has that mean ε, and the sunlight is AM1.5G. The sphere is far smaller than the wavelength, and a value for a range is a mean over photon energy.", "The lowest plasmon is taken as the first energy at which ε₁ rises through zero with an ε₂ under 2, or under 5 if that zero is sharp. The strongest peak of energy loss can lie far higher. Over 8 eV ε₁ often grazes zero, so the plasmon can be many eV wide, and another zero could have counted. Its energy hasn't been tested against measurement."], "structure": {"cell": {"a": 4.273, "c": 10.942}, "sites": [["Sr", "2g", 0, 0.5, 0.2612], ["Ir", "1a", 0, 0, 0], ["Ir", "2g", 0, 0.5, 0.6232], ["In", "1b", 0.5, 0.5, 0], ["Ga", "1c", 0.5, 0.5, 0.5], ["Ga", "1d", 0, 0, 0.5], ["Ga", "2g", 0, 0.5, 0.8534]], "relaxed_in": "r²SCAN", "starting_structure": "a calculated one from the Alexandria database"}, "values": {"unscreened_plasma_energy_of_free_electrons_eV": 3.92, "least_unscreened_plasma_energy_over_polarisations_eV": 2.29, "polarisation_of_plasmon_and_onset": "across c", "lowest_plasmon_eV": 13.53, "interband_onset_eV": null, "reflectance_percent": {"450 nm": 57, "550 nm": 56, "633 nm": 58, "650 nm": 59}, "permittivity_at_633_nm": {"ε1": -5.1, "ε2": 18}, "interband_ε2": {"0.5 eV": 65, "0.75 eV": 58, "1 eV": 37, "1.25 eV": 27, "1.5 eV": 24, "2 eV": 18, "3 eV": 9.9, "5 eV": 5.2}, "plasmonic_quality_−ε1/ε2_at_633_nm": 0.28, "colour_CIELAB": {"L*": 80, "a*": 2, "b*": 0, "C*": 2}, "sunlight_absorbed_by_an_opaque_piece_percent": 37, "daylight_through_a_10_nm_film_percent": 26, "width_of_hyperbolic_range_eV": 0.0, "absorption_of_a_small_sphere_in_water_um2_per_um3": {"400 to 700 nm": 19, "700 to 1350 nm": 5.3}, "mean_interband_ε2_from_800_to_2500_nm": 41}, "ground_state": {"method": "r²SCAN", "program": "dft", "energy_above_hull_meV_per_atom": 114, "magnetic_order": "none"}, "notes_on_the_results": {"notes": ["The free electrons' plasma energy is 3.92 eV (4.5 across c and 2.3 along c). The plasmon is given for light polarised across c, where the crystal conducts best. That polarisation's ε₁ first rises through zero at 4.68 eV, but with an ε₂ of 5.3 that is too damped to count as a plasmon. The lowest zero that is sharp, or has little loss, is the plasmon at 13.53 eV.", "Up to 8 eV, the mean ε₂ of the transitions between bands has a local peak of 6.1 at 7.2 eV. For light polarised across c, the ε₂ of the transitions between bands is already over 1 at 0.3 eV, the lowest energy that is looked at, so no onset is given. A clear window, in which it stays under 1 just above the plasmon, is looked for only where the plasmon lies under 5 eV.", "The absorption of a small sphere of it in water has no strong, clear peak between 0.5 and 5 eV, but rises to 75 μm² per μm³ by 5 eV. The sphere's plasmon needs ε₁ near −3.5 and a small ε₂.", "From 5.21 eV to 5.82 eV, ε₁ is negative for one polarisation and positive for another, and that is the widest of several such stretches. But to count as hyperbolic it has to be larger in size than ε₂ in both, and no such range is 0.05 eV wide. Within that stretch it comes nearest at 5.49 eV, where ε is 0.52 + 4.7i across c and −0.48 + 4.3i along c."]}, "run_times": {"this_property": ["r²SCAN single point with independent-particle optics (10 atoms, 294 k-points, 147-point k-mesh for the optics, 157 bands, k·p interpolation between the k-points): 2.7 min on 4 vCPUs (Intel Xeon)."]}}